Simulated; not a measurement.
{"material": "amorphous SiO₂/largely crystalline HfO₂ with an oxide layer of P", "family": "dipole layers between amorphous silica and largely crystalline hafnia", "design": {"dopant": "P", "codopant": null, "share": 50}, "added_cations_1e14_per_cm2": {"P": 7.26}, "method": "Learned potentials made this structure. NEP89 quenched the two films, and PET-MAD relaxed them, and then, with every mass set to 25 u, melted the middle of the stack at 5000 K, held it at 3200 K for 4.5 ps, cooled it to 1400 K in 9 ps and then to 100 K, and relaxed it. r²SCAN at 500 eV (PAW, Γ point, dipole correction) then relaxed it for up to 12 steps, towards 0.12 eV/Å. Atoms tagged 0 stayed where the potentials put them, and those tagged 2 moved as one body. The undoped stacks' and crystalline oxides' values were calculated beforehand in the DFT code, with the same PAW files. A threshold shift is the vacuum step of a blank, which is the same stack with a layer of HfO₂, less this stack's. In trials with P alone, no chain of bonds joined the silica to the hafnia in 3 of 16 cells. The shift of such a cell is that of two separate faces with the oxide between them, and not of a bonded gate stack.", "check_against_measurements": "This method missed its check: for six elements, differences between mean shifts were 0.32 V off, where 0.25 was allowed and predicting no change gives 0.44. That supports a large change's direction, and not its size. The other quantities are unchecked. No measured shift was compared for P.", "limits": "There is no silicon channel, gate metal or fixed charge, and the layer was put at the interface by hand. The potentials have no explicit long-range electrostatics. PET-MAD's energies favour large dipoles more than r²SCAN's do, so it probably exaggerates differences between layers. The slab's free faces can set its gap. The melt's height is fixed by an assumed volume for each oxide, which the added thickness mostly repeats.", "note": "This is one small glass. Its step scatters from glass to glass by 0.6 to 1.2 V, depending on the layer, so only the mean of many is a prediction. A state's shares are as the DFT code divides it among the atoms, and another division would give other shares.", "zero_of_the_shifts": "The blank only adds HfO₂ to HfO₂, which should shift nothing, yet its vacuum step lies 0.26 ± 0.05 V from that of the stack with no layer, for an unknown cause. So the zero of these shifts is unsure by about that much, and those from the blank were mostly more negative than the measured ones.", "threshold_shift_of_all_cells_V": {"mean": -0.386, "standard_error": 0.126, "cells": 123, "mean_from_the_stack_with_no_layer": -0.117}, "r2SCAN": {"vacuum_step_hafnia_less_silica_eV": -1.423, "slab_gap_eV": 3.926, "highest_filled_state_shares": {"O": 0.93, "Si": 0.01, "Hf": 0.01, "P": 0.05}, "lowest_empty_state_shares": {"O": 0.41, "Si": 0.0, "Hf": 0.59, "P": 0.0}, "threshold_shift_V": -0.222, "largest_force_left_eV_per_angstrom": 0.111, "dopants": {"P": {"effective_coordination_number": 3.81, "oxygen_bond_angstrom": 1.535, "share_of_its_oxygens_on_Si": 0.2, "share_of_its_oxygens_on_Hf": 0.6}}, "Si_O_Si_bridges": 44, "oxygens_on_one_Si": 8, "O_O_bonds": 0}, "structure_from_the_learned_potentials": {"cell_angstrom": [10.5, 10.5, 30.0], "elements": "O Si Si O O Si Si O O Si O O Si O O O O O Si O O O O O O O O O Si O O Si O O O Si Si O O O Si O O O Si O O Si O O Si Si Si O Si O O O O Si O O Si Si Si O Si Si O O O O O O Hf O Hf Hf O O O O Hf Hf O Hf O O O O O O Hf Hf O O Hf Hf O O Hf O O Hf Hf O O O O Hf Hf O O Hf O O Hf O O O O O Hf O O Hf O Hf O Hf O O O O Hf O O O Hf O O O O Hf P O P P O O P P O P O O O O O O O O P O O O O P O O O O", "tags": "0111010000010110100011110101010100000000111101111010001110010101110110011122112221212211122212112211221222211112112111221212121112222212112211211111111111111111111111111111", "positions_angstrom": [[0.079, 10.281, 7.49], [7.724, 2.682, 11.417], [6.553, 6.372, 10.052], [1.242, 3.897, 9.686], [1.404, 2.57, 7.287], [6.612, 3.457, 8.881], [5.028, 10.358, 6.855], [2.867, 2.865, 5.176], [10.083, 4.404, 7.51], [9.795, 4.608, 5.899], [2.537, 8.238, 8.259], [7.829, 2.938, 9.807], [1.362, 2.436, 5.665], [7.992, 7.048, 10.562], [9.207, 1.299, 13.877], [9.0, 10.304, 5.331], [6.34, 7.628, 8.988], [5.268, 10.115, 8.434], [1.043, 3.939, 8.086], [8.203, 4.44, 5.548], [8.789, 9.068, 8.884], [5.556, 6.371, 11.344], [8.457, 3.686, 12.383], [0.798, 9.047, 10.014], [4.459, 1.349, 6.551], [1.731, 0.756, 11.273], [0.972, 0.906, 5.275], [4.484, 8.682, 10.882], [0.024, 10.211, 5.853], [2.721, 9.566, 15.201], [4.045, 9.175, 6.322], [4.911, 2.234, 10.892], [6.815, 3.069, 7.331], [0.403, 8.743, 5.332], [2.076, 5.134, 7.692], [9.358, 0.05, 8.543], [3.682, 5.298, 7.914], [0.218, 3.483, 5.138], [10.279, 6.094, 5.449], [7.656, 1.917, 5.212], [4.726, 7.584, 12.042], [1.762, 3.499, 16.591], [10.193, 4.644, 14.117], [6.14, 2.667, 11.826], [0.621, 7.326, 6.072], [3.6, 5.334, 9.564], [5.217, 2.822, 9.418], [5.305, 9.84, 10.05], [6.863, 9.644, 10.459], [2.228, 7.192, 5.861], [0.449, 10.407, 10.826], [4.264, 2.882, 6.022], [7.805, 0.562, 6.076], [8.265, 0.832, 7.622], [2.592, 1.54, 12.385], [4.738, 0.655, 10.73], [6.523, 5.054, 9.155], [6.435, 10.212, 6.072], [4.238, 3.925, 7.28], [2.143, 6.142, 12.998], [4.31, 6.599, 7.16], [1.252, 6.57, 9.926], [3.308, 7.849, 6.87], [2.075, 5.213, 10.216], [1.126, 7.856, 8.955], [10.04, 0.785, 9.787], [7.058, 3.302, 5.76], [7.61, 8.419, 9.724], [3.286, 7.179, 12.648], [5.545, 3.432, 5.143], [0.199, 7.421, 7.656], [10.089, 10.12, 12.174], [5.41, 3.428, 16.922], [1.464, 3.645, 20.918], [4.327, 3.756, 23.336], [0.445, 3.758, 24.81], [3.75, 10.404, 19.43], [5.981, 6.719, 17.666], [5.742, 5.511, 22.853], [3.213, 5.506, 23.048], [2.887, 0.254, 24.859], [5.083, 1.35, 18.795], [6.991, 2.005, 24.436], [7.207, 5.186, 21.011], [8.464, 5.506, 23.048], [6.992, 9.004, 24.437], [10.25, 7.334, 21.012], [4.188, 6.693, 18.694], [3.521, 0.399, 13.163], [8.136, 7.254, 24.86], [5.696, 3.759, 24.808], [5.74, 2.009, 22.851], [0.029, 3.342, 17.471], [1.742, 9.003, 24.438], [0.751, 6.836, 13.576], [2.102, 0.253, 20.709], [1.741, 5.504, 24.439], [4.328, 7.256, 23.338], [7.114, 7.126, 20.886], [5.382, 9.192, 18.93], [1.741, 2.005, 24.436], [0.446, 0.258, 24.81], [9.053, 3.397, 16.28], [9.579, 3.756, 23.336], [9.578, 7.257, 23.337], [0.445, 7.26, 24.812], [0.491, 2.009, 22.853], [6.311, 5.544, 16.066], [10.029, 0.242, 21.242], [2.819, 3.196, 15.049], [5.996, 3.233, 18.879], [3.214, 9.005, 23.048], [2.298, 6.136, 20.268], [8.781, 3.197, 14.339], [8.137, 0.254, 24.859], [2.316, 0.437, 18.022], [6.162, 8.863, 20.846], [9.095, 4.276, 21.136], [2.886, 7.252, 24.861], [3.213, 2.007, 23.047], [7.585, 7.851, 17.502], [8.463, 9.006, 23.048], [0.583, 9.133, 20.646], [2.887, 3.755, 24.862], [6.742, 5.243, 18.875], [9.577, 0.256, 23.335], [4.655, 10.414, 21.191], [0.919, 1.791, 20.89], [7.648, 10.211, 16.835], [4.327, 0.256, 23.336], [5.695, 0.26, 24.809], [0.492, 5.51, 22.854], [8.464, 2.007, 23.046], [5.695, 7.259, 24.812], [0.393, 5.292, 20.559], [0.492, 9.009, 22.852], [5.006, 7.818, 16.027], [6.813, 3.446, 14.763], [6.992, 5.504, 24.438], [5.742, 9.009, 22.854], [4.365, 7.371, 21.092], [5.764, 3.821, 20.768], [8.137, 3.754, 24.861], [6.907, 0.32, 18.571], [0.539, 5.743, 14.738], [5.207, 10.035, 14.815], [8.773, 0.274, 12.789], [3.366, 7.128, 19.92], [7.803, 9.764, 13.165], [0.2, 1.048, 16.704], [3.65, 0.071, 14.708], [5.669, 8.537, 14.88], [7.585, 2.179, 18.76], [8.155, 8.81, 16.381], [1.839, 2.371, 13.534], [7.576, 10.031, 20.192], [5.499, 7.985, 13.445], [0.383, 1.801, 18.928], [7.188, 8.458, 15.123], [10.422, 4.806, 18.752], [8.277, 1.172, 11.599], [0.199, 9.793, 18.712], [5.794, 4.165, 15.625], [9.539, 8.657, 15.995], [3.76, 1.44, 15.403], [4.506, 4.3, 14.801], [2.121, 5.215, 14.402], [0.783, 0.516, 17.967], [2.636, 8.496, 19.674], [2.091, 5.07, 11.816], [3.528, 2.64, 11.613], [0.339, 6.058, 16.142]]}, "structure_after_r2SCAN": {"cell_angstrom": [10.5, 10.5, 30.0], "elements": "O Si Si O O Si Si O O Si O O Si O O O O O Si O O O O O O O O O Si O O Si O O O Si Si O O O Si O O O Si O O Si O O Si Si Si O Si O O O O Si O O Si Si Si O Si Si O O O O O O Hf O Hf Hf O O O O Hf Hf O Hf O O O O O O Hf Hf O O Hf Hf O O Hf O O Hf Hf O O O O Hf Hf O O Hf O O Hf O O O O O Hf O O Hf O Hf O Hf O O O O Hf O O O Hf O O O O Hf P O P P O O P P O P O O O O O O O O P O O O O P O O O O", "tags": "0111010000010110100011110101010100000000111101111010001110010101110110011122112221212211122212112211221222211112112111221212121112222212112211211111111111111111111111111111", "positions_angstrom": [[0.079, 10.281, 7.49], [7.708, 2.783, 11.461], [6.566, 6.368, 9.978], [1.243, 3.898, 9.687], [1.404, 2.57, 7.287], [6.6, 3.471, 8.875], [5.028, 10.358, 6.855], [2.867, 2.865, 5.176], [10.083, 4.404, 7.51], [9.795, 4.608, 5.899], [2.537, 8.238, 8.259], [7.821, 3.054, 9.851], [1.362, 2.436, 5.665], [8.031, 7.001, 10.46], [9.299, 1.296, 13.842], [9.0, 10.304, 5.331], [6.345, 7.646, 8.945], [5.268, 10.115, 8.434], [1.043, 3.939, 8.086], [8.203, 4.44, 5.548], [8.823, 9.042, 8.818], [5.616, 6.343, 11.301], [8.447, 3.746, 12.468], [0.782, 9.032, 10.015], [4.459, 1.349, 6.551], [1.682, 0.691, 11.356], [0.972, 0.906, 5.275], [4.588, 8.679, 10.916], [0.024, 10.211, 5.853], [2.853, 9.472, 15.173], [4.045, 9.175, 6.322], [4.932, 2.232, 10.901], [6.815, 3.069, 7.331], [0.403, 8.743, 5.332], [2.076, 5.134, 7.692], [9.358, 0.05, 8.543], [3.682, 5.298, 7.914], [0.218, 3.483, 5.138], [10.279, 6.094, 5.449], [7.656, 1.917, 5.212], [4.832, 7.553, 12.048], [1.977, 3.446, 16.635], [10.318, 4.627, 14.14], [6.118, 2.768, 11.845], [0.621, 7.326, 6.072], [3.607, 5.328, 9.56], [5.222, 2.808, 9.419], [5.382, 9.835, 10.048], [6.955, 9.632, 10.408], [2.228, 7.192, 5.861], [0.408, 10.373, 10.838], [4.264, 2.882, 6.022], [7.805, 0.562, 6.076], [8.265, 0.832, 7.622], [2.611, 1.477, 12.41], [4.877, 0.647, 10.773], [6.464, 5.078, 9.051], [6.435, 10.212, 6.072], [4.238, 3.925, 7.28], [2.253, 6.108, 13.011], [4.31, 6.599, 7.16], [1.262, 6.566, 9.931], [3.308, 7.849, 6.87], [2.086, 5.209, 10.216], [1.128, 7.846, 8.953], [10.03, 0.777, 9.794], [7.058, 3.302, 5.76], [7.652, 8.389, 9.658], [3.4, 7.142, 12.664], [5.545, 3.432, 5.143], [0.199, 7.421, 7.656], [9.954, 10.055, 12.118], [5.454, 3.437, 17.011], [1.713, 3.542, 20.963], [4.65, 3.656, 23.392], [0.769, 3.659, 24.866], [3.997, 10.318, 19.501], [6.172, 6.641, 17.663], [6.066, 5.411, 22.909], [3.536, 5.406, 23.104], [3.21, 0.155, 24.914], [5.273, 1.304, 18.887], [7.314, 1.905, 24.492], [7.464, 5.12, 21.06], [8.788, 5.407, 23.104], [7.315, 8.905, 24.492], [10.536, 7.229, 21.074], [4.407, 6.646, 18.724], [3.588, 0.345, 13.146], [8.46, 7.155, 24.916], [6.019, 3.659, 24.864], [6.063, 1.909, 22.907], [0.252, 3.217, 17.505], [2.065, 8.904, 24.494], [0.884, 6.811, 13.612], [2.366, 0.2, 20.763], [2.065, 5.405, 24.494], [4.652, 7.156, 23.393], [7.413, 7.061, 20.963], [5.637, 9.129, 18.977], [2.065, 1.905, 24.492], [0.769, 0.159, 24.865], [9.298, 3.312, 16.291], [9.902, 3.656, 23.392], [9.901, 7.158, 23.392], [0.768, 7.161, 24.868], [0.814, 1.91, 22.908], [6.483, 5.458, 16.07], [10.299, 0.13, 21.296], [2.972, 3.143, 15.063], [6.143, 3.198, 18.948], [3.537, 8.905, 23.104], [2.582, 6.019, 20.334], [8.91, 3.179, 14.373], [8.46, 0.155, 24.915], [2.572, 0.319, 18.065], [6.445, 8.794, 20.889], [9.363, 4.196, 21.17], [3.21, 7.153, 24.917], [3.536, 1.908, 23.103], [7.765, 7.769, 17.464], [8.787, 8.907, 23.104], [0.851, 9.021, 20.69], [3.211, 3.655, 24.918], [6.924, 5.2, 18.924], [9.901, 0.157, 23.391], [4.931, 10.305, 21.25], [1.145, 1.695, 20.926], [7.791, 10.153, 16.871], [4.65, 0.157, 23.391], [6.018, 0.16, 24.865], [0.816, 5.411, 22.91], [8.787, 1.907, 23.102], [6.018, 7.159, 24.868], [0.66, 5.186, 20.59], [0.815, 8.909, 22.908], [5.189, 7.757, 16.027], [6.96, 3.274, 14.932], [7.316, 5.405, 24.494], [6.066, 8.909, 22.909], [4.661, 7.265, 21.131], [5.991, 3.764, 20.847], [8.461, 3.655, 24.916], [7.107, 0.296, 18.621], [0.686, 5.706, 14.764], [5.314, 9.965, 14.771], [8.724, 0.329, 12.766], [3.628, 7.034, 19.989], [7.663, 9.928, 13.176], [0.456, 0.926, 16.737], [3.759, -0.001, 14.686], [5.82, 8.484, 14.867], [7.747, 2.176, 18.77], [8.311, 8.772, 16.375], [1.922, 2.319, 13.593], [7.815, 10.002, 20.218], [5.647, 7.888, 13.448], [0.63, 1.688, 18.961], [7.347, 8.447, 15.102], [10.692, 4.679, 18.787], [8.271, 1.268, 11.596], [0.464, 9.681, 18.756], [5.923, 4.076, 15.69], [9.695, 8.647, 15.983], [3.88, 1.364, 15.386], [4.685, 4.208, 14.798], [2.262, 5.156, 14.397], [1.04, 0.404, 18.004], [2.88, 8.403, 19.798], [2.152, 5.06, 11.813], [3.509, 2.564, 11.578], [0.515, 6.035, 16.166]]}, "run_times": ["melt and quench of 2 cells with the learned potential PET-MAD, 64 runs (172 atoms): 2,562 to 6,478 s each on 4 vCPUs (AMD EPYC, Intel Xeon).", "r²SCAN relaxation, 127 runs (172 atoms): 106 to 929 s each on 16 vCPUs (AMD EPYC, Intel Xeon).", "HSE06 single point, 4 runs (172 atoms): 365 to 768 s each on 16 vCPUs (AMD EPYC, Intel Xeon)."]}